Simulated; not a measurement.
{"property": "hyperfine couplings of a paramagnetic defect, as ESR and ENDOR would see them", "host": "hafnon, HfSiO₄", "formula": "HfSiO4", "defect": "Al on a site of Si next to B on a site of Si", "symbol": "Al_Si–B_Si", "charge": -1, "spin_S": "1/2", "method": "Every coupling is calculated by DFT, and not measured, in the plane-wave PAW program VASP 6.6.1 (a patched build), with the tensors as in Szász, Hornos, Marsman and Gali (Phys. Rev. B 88, 075202). Each is under its method's name: the screened hybrid HSE06; DD-PBE0, an unscreened hybrid with a share of 1/ε∞ = 0.269 of exact exchange (with ε∞ from r²SCAN in our DFT code); the meta-GGA r²SCAN; or the GGA PBEsol. With less exact exchange a trapped carrier tends to spread further. The cell has 180 sites, on r²SCAN's lattice from our DFT code, with the Γ point alone, a cutoff of 400 eV and the PAW files Al_GW, B, Hf_sv, O and Si_GW. The starting structure and the spin came from an earlier search over sites, shapes and spins, in r²SCAN and HSE06 in our DFT code. HSE06 relaxed it at that spin, aiming at forces under 0.05 eV/Å. Each method was then made self-consistent at that one structure and spin, from HSE06's orbitals. The contact term includes VASP's perturbative term for the core's polarisation at B and O, which VASP finds with a GGA's potential in every method. It leaves out the frozen core's polarisation at Al, Hf and Si. No quadrupole coupling is given for Hf, as the field gradient there depends too much on the PAW file or on spin–orbit coupling. The calculation is scalar-relativistic, with no spin–orbit coupling, and so has no g shift and no orbital term. It has no vibrations either. Nuclear spins, moments and abundances are from EasySpin's table, after Stone (IAEA INDC(NDS)-0658 and 0650).", "lab_check": "For nuclei other than transition-metal guests' own, the method passed its check against 73 measured couplings of 45 centres: HSE06's median error in a coupling's size was 7%, with 65 within 30%. DD-PBE0's was 7%, r²SCAN's 10% and PBEsol's 19%. HSE06's median error in 16 measured quadrupole couplings' sizes was 8%, and 58 of 71 centres had the point group of their source's model. Signs weren't checked, and many of the measured values were read from abstracts or from others' tables. Another 8 measured centres have no finished calculation.", "known_error": "In tests in HSE06 on a few centres, the largest coupling of the atom with the most spin changed by up to 7% in a cell twice as large (5 centres, in SiC, AlN, Si₃N₄ and HfO₂), by up to 3% with a higher cutoff and finer grids (9 centres), and by under 1% when relaxed further (10). In the first two of those tests, weaker couplings changed by up to 11% and 6%. All of those were at the Γ point. For five more centres in smaller cells of InGaZnO₄, In₂O₃ and ZnO, three of them at a mean-value point, the higher cutoff and finer grids changed none by over 4%. In narrower gaps the spin reaches further, and the errors are larger: for Se⁺ in Si, in PBEsol, 512 sites on a mesh changed the nearest Si's coupling by about 20%, and a weaker one by over a factor of two. Each PAW file was tested on a few small radicals or free ions, against all-electron X2C in PySCF in the same functional, with the coupling's operator by our own code. Each isotope below has VASP's error in a for the worst test with s-like spin, and for the worst with pure p or d spin, whose a comes from polarisation alone, where there was such a test. Those errors are percentages of the all-electron HSE06 value, and a positive one lies on the side away from zero. With p or d spin, much of r²SCAN's and PBEsol's difference from HSE06 in a is this error in the core's treatment, so b and the atoms' spins compare the functionals more fairly. The field gradients weren't tested in that way. Quadrupole couplings of B, Zn, Ga, Ge and In may be somewhat off. Searching 61 defects again, with three times the random moves, found a lower state at 7 of their 183 stable charges (4%).", "definitions": "Couplings are for H = S·A·I, with the state's whole spin S, and include the sign of the isotope's magnetic moment. The isotropic part a is the contact term. The axial part b is half of the dipolar principal value of largest size, so an axial tensor has a + 2b along its axis and a − b across it. At g = 2, 28.0 MHz splits a line by 1 mT. Vzz is the electric field gradient's principal value of largest size, and η is |Vxx − Vyy|/|Vzz|. In the methods other than HSE06, b and Vzz are from the principal values whose axes lie nearest to HSE06's. An atom's spin is the net spin, in electrons, of all the space that is nearer to it than to any other atom, so a vacancy's is shared among its neighbours. The parts by angular momentum are those within its PAW sphere, which misses much of a diffuse orbital and can take in some of a neighbour's. Places are in Å from the defect's middle. They and the axes are in the Cartesian frame of the primitive cell below. A small v is a vacancy.", "notes": ["The quadrupole coupling of Al may be somewhat too small, through its PAW file."], "structure_in_HSE06": {"in_words": "One Al lies on a 4-fold site of Si, with 4 O at 1.72 to 1.73 Å. One B lies on a 4-fold site of Si, with 4 O at 1.45 to 1.62 Å. Those two atoms are 3.72 Å apart.", "atoms_as_element_x_y_z_spin": ["Al 0.00 -1.72 0.70 0.00", "B 0.00 1.72 -0.70 -0.01", "O 1.14 1.62 0.20 0.04", "O -1.14 1.62 0.20 0.04", "O 0.00 2.72 -1.77 0.02", "O 0.00 0.43 -1.67 0.85", "O 0.00 -0.47 1.87 0.00", "O 1.25 -1.75 -0.50 0.02", "O -1.25 -1.75 -0.50 0.02", "O 0.00 -2.98 1.88 0.00", "Hf 0.00 1.53 2.13 0.00", "Hf 0.00 -1.80 -2.25 -0.01"]}, "spin_on_all_atoms_by_element": {"HSE06": {"Al": 0.0, "B": -0.01, "Hf": -0.02, "O": 1.03, "Si": 0.0}, "DD-PBE0": {"Al": 0.0, "B": -0.01, "Hf": -0.02, "O": 1.03, "Si": 0.0}, "r²SCAN": {"Al": 0.0, "B": -0.02, "Hf": -0.02, "O": 1.04, "Si": 0.0}, "PBEsol": {"Al": 0.0, "B": -0.01, "Hf": -0.02, "O": 1.04, "Si": 0.0}}, "isotopes": {"¹¹B": {"I": "3/2", "γ/2π_MHz/T": 13.663, "Q_barn": 0.04059, "natural_abundance_percent": 80.1, "tests_on_radicals": {"with s-like spin": {"all_electron_a_in_HSE06_MHz": 375, "VASP's_error_percent": {"HSE06": 1, "r²SCAN": 2, "PBEsol": 4}}, "with pure p spin": {"all_electron_a_in_HSE06_MHz": -22.0, "VASP's_error_percent": {"HSE06": 99, "r²SCAN": -81, "PBEsol": 5}}, "VASP's_error_in_b_in_HSE06_percent": 2}}, "²⁷Al": {"I": "5/2", "γ/2π_MHz/T": 11.103, "Q_barn": 0.1466, "natural_abundance_percent": 100.0, "tests_on_radicals": {"with s-like spin": {"all_electron_a_in_HSE06_MHz": 640, "VASP's_error_percent": {"HSE06": -1, "r²SCAN": -5, "PBEsol": 0}}, "with pure p spin": {"all_electron_a_in_HSE06_MHz": -118, "VASP's_error_percent": {"HSE06": 4, "r²SCAN": 11, "PBEsol": -4}}, "VASP's_error_in_b_in_HSE06_percent": 0}}, "¹⁷O": {"I": "5/2", "γ/2π_MHz/T": -5.774, "Q_barn": -0.0256, "natural_abundance_percent": 0.038, "tests_on_radicals": {"with s-like spin": {"all_electron_a_in_HSE06_MHz": -275, "VASP's_error_percent": {"HSE06": 3, "r²SCAN": 15, "PBEsol": 6}}, "with pure p spin": {"all_electron_a_in_HSE06_MHz": -58.8, "VASP's_error_percent": {"HSE06": 5, "r²SCAN": 69, "PBEsol": 19}}, "VASP's_error_in_b_in_HSE06_percent": 2}}, "¹⁷⁷Hf": {"I": "7/2", "γ/2π_MHz/T": 1.728, "Q_barn": 3.37, "natural_abundance_percent": 18.6, "tests_on_radicals": {"with pure d spin": "none", "with s-like spin": {"all_electron_a_in_HSE06_MHz": 511, "VASP's_error_percent": {"HSE06": 10, "r²SCAN": 10, "PBEsol": 12}}, "VASP's_error_in_b_in_HSE06_percent": -7}}, "²⁹Si": {"I": "1/2", "γ/2π_MHz/T": -8.465, "natural_abundance_percent": 4.6832, "tests_on_radicals": {"with s-like spin": {"all_electron_a_in_HSE06_MHz": -416, "VASP's_error_percent": {"HSE06": 1, "r²SCAN": -5, "PBEsol": 2}}, "with pure p spin": {"all_electron_a_in_HSE06_MHz": -145, "VASP's_error_percent": {"HSE06": 3, "r²SCAN": -15, "PBEsol": 8}}, "VASP's_error_in_b_in_HSE06_percent": -1}}}, "about_the_shells": "No symmetry was imposed on the runs. The approximate point group has those of the crystal's operations that keep the nearby atoms within 0.07 Å (0.2 Å in a flexible network, if its bonds match), and the main spins and their couplings within 15%, in HSE06 or on a mesh if one was run. Spins and tensors are averaged over it, since the supercell and its k-point often have less symmetry than the defect. Where they split like nuclei by more than that, the group found is too low. A shell is the nuclei of one element that lie about as far from the defect's middle and whose principal values match within about 5% of the largest, by symmetry or by chance. Its values are their mean, and its place, neighbours and axis are those of one of them. Only the defect's own atoms, those with the most spin and the most strongly coupled are given, and none that lies nearly as close to the defect's image in the next cell. The values are for one frozen structure, whose spin can be gathered on fewer atoms than ESR finds. A real centre that hops or tunnels between like distortions shows their average, and one on another of the host's sites may differ.", "approximate_point_group": "Cs", "shells": [{"nucleus": "¹¹B", "count": 1, "role": "the defect's own", "place_Å": "0.00 1.72 -0.70", "from_the_nearest_atom_with_the_most_spin_Å": 1.62, "neighbours": "4 O at 1.45 to 1.62 Å", "spin_on_each_atom": {"HSE06": -0.014, "DD-PBE0": -0.014, "r²SCAN": -0.017, "PBEsol": -0.012}, "spin_in_its_sphere_in_HSE06": {"s": -0.003, "p": -0.012}, "isotropic_a_MHz": {"HSE06": -13.7, "DD-PBE0": -13.8, "r²SCAN": -15.8, "PBEsol": -12.5}, "core's_part_of_a_in_HSE06_MHz": 1.62, "axial_b_MHz": {"HSE06": 2.88, "DD-PBE0": 2.96, "r²SCAN": 2.19, "PBEsol": 1.49}, "principal_values_in_HSE06_MHz": [-17.0, -16.2, -7.96], "axis_of_b_in_HSE06": "0.00 0.75 0.66", "quadrupole_coupling_eQVzz/h_MHz": {"HSE06": 1.68, "DD-PBE0": 1.71, "r²SCAN": 1.52, "PBEsol": 1.2}, "η_in_HSE06": 0.14}, {"nucleus": "²⁷Al", "count": 1, "role": "the defect's own", "place_Å": "0.00 -1.72 0.70", "from_the_nearest_atom_with_the_most_spin_Å": 3.2, "neighbours": "4 O at 1.72 to 1.73 Å", "spin_on_each_atom": {"HSE06": -0.001, "DD-PBE0": -0.001, "r²SCAN": -0.001, "PBEsol": -0.001}, "isotropic_a_MHz": {"HSE06": -1.32, "DD-PBE0": -1.25, "r²SCAN": -2.4, "PBEsol": -3.19}, "axial_b_MHz": {"HSE06": 0.48, "DD-PBE0": 0.49, "r²SCAN": 0.41, "PBEsol": 0.32}, "principal_values_in_HSE06_MHz": [-1.89, -1.71, -0.37], "axis_of_b_in_HSE06": "0.00 -0.65 0.76", "quadrupole_coupling_eQVzz/h_MHz": {"HSE06": -9.39, "DD-PBE0": -9.42, "r²SCAN": -8.93, "PBEsol": -9.14}, "η_in_HSE06": 0.1}, {"nucleus": "¹⁷O", "count": 1, "role": "the one with the most spin in HSE06", "place_Å": "0.00 0.43 -1.67", "neighbours": "1 B at 1.62 Å and 2 Hf at 2.31 to 2.36 Å", "spin_on_each_atom": {"HSE06": 0.849, "DD-PBE0": 0.863, "r²SCAN": 0.732, "PBEsol": 0.562}, "spin_in_its_sphere_in_HSE06": {"s": 0.013, "p": 0.679}, "isotropic_a_MHz": {"HSE06": -53.4, "DD-PBE0": -55.1, "r²SCAN": -91.7, "PBEsol": -23.1}, "core's_part_of_a_in_HSE06_MHz": 108, "axial_b_MHz": {"HSE06": -127, "DD-PBE0": -129, "r²SCAN": -111, "PBEsol": -83.0}, "principal_values_in_HSE06_MHz": [-307, 73.6, 72.9], "axis_of_b_in_HSE06": "1.00 0.00 0.00", "quadrupole_coupling_eQVzz/h_MHz": {"HSE06": -13.3, "DD-PBE0": -13.6, "r²SCAN": -10.9, "PBEsol": -7.04}, "η_in_HSE06": 0.47}, {"nucleus": "¹⁷O", "count": 2, "place_Å": "-1.14 1.62 0.20", "from_the_nearest_atom_with_the_most_spin_Å": 2.5, "neighbours": "1 B at 1.45 Å and 2 Hf at 2.13 to 2.25 Å", "spin_on_each_atom": {"HSE06": 0.043, "DD-PBE0": 0.04, "r²SCAN": 0.071, "PBEsol": 0.097}, "spin_in_its_sphere_in_HSE06": {"s": 0.001, "p": 0.038}, "isotropic_a_MHz": {"HSE06": -3.79, "DD-PBE0": -3.91, "r²SCAN": -7.25, "PBEsol": -3.04}, "core's_part_of_a_in_HSE06_MHz": 6.39, "axial_b_MHz": {"HSE06": -7.87, "DD-PBE0": -7.28, "r²SCAN": -11.8, "PBEsol": -15.1}, "principal_values_in_HSE06_MHz": [-19.5, 4.2, 3.96], "axis_of_b_in_HSE06": "-0.07 0.79 0.60", "quadrupole_coupling_eQVzz/h_MHz": {"HSE06": -4.07, "DD-PBE0": -4.12, "r²SCAN": -3.52, "PBEsol": -3.03}, "η_in_HSE06": 0.5}, {"nucleus": "¹⁷⁷Hf", "count": 1, "place_Å": "0.00 -1.80 -2.25", "from_the_nearest_atom_with_the_most_spin_Å": 2.31, "neighbours": "8 O at 2.07 to 2.31 Å", "spin_on_each_atom": {"HSE06": -0.007, "DD-PBE0": -0.007, "r²SCAN": -0.009, "PBEsol": -0.007}, "spin_in_its_sphere_in_HSE06": {"p": -0.001, "d": -0.007}, "isotropic_a_MHz": {"HSE06": -11.3, "DD-PBE0": -11.4, "r²SCAN": -11.2, "PBEsol": -9.26}, "axial_b_MHz": {"HSE06": -0.65, "DD-PBE0": -0.68, "r²SCAN": -0.62, "PBEsol": -0.41}, "principal_values_in_HSE06_MHz": [-12.6, -10.8, -10.6], "axis_of_b_in_HSE06": "0.00 0.96 0.28"}, {"nucleus": "¹⁷⁷Hf", "count": 1, "place_Å": "0.00 1.60 -3.72", "from_the_nearest_atom_with_the_most_spin_Å": 2.36, "neighbours": "8 O at 2.08 to 2.36 Å", "spin_on_each_atom": {"HSE06": -0.009, "DD-PBE0": -0.009, "r²SCAN": -0.01, "PBEsol": -0.008}, "spin_in_its_sphere_in_HSE06": {"p": -0.001, "d": -0.008}, "isotropic_a_MHz": {"HSE06": -10.6, "DD-PBE0": -10.6, "r²SCAN": -10.3, "PBEsol": -9.13}, "axial_b_MHz": {"HSE06": -0.51, "DD-PBE0": -0.52, "r²SCAN": -0.49, "PBEsol": -0.38}, "principal_values_in_HSE06_MHz": [-11.6, -10.2, -9.94], "axis_of_b_in_HSE06": "0.00 -0.61 0.79"}, {"nucleus": "¹⁷O", "count": 2, "place_Å": "1.25 -1.75 -0.50", "from_the_nearest_atom_with_the_most_spin_Å": 2.77, "neighbours": "1 Al at 1.73 Å and 2 Hf at 2.04 to 2.15 Å", "spin_on_each_atom": {"HSE06": 0.017, "DD-PBE0": 0.016, "r²SCAN": 0.028, "PBEsol": 0.039}, "spin_in_its_sphere_in_HSE06": {"p": 0.016}, "isotropic_a_MHz": {"HSE06": -2.42, "DD-PBE0": -2.42, "r²SCAN": -3.94, "PBEsol": -2.02}, "core's_part_of_a_in_HSE06_MHz": 2.61, "axial_b_MHz": {"HSE06": -3.42, "DD-PBE0": -3.22, "r²SCAN": -5.03, "PBEsol": -6.33}, "principal_values_in_HSE06_MHz": [-9.27, 1.08, 0.92], "axis_of_b_in_HSE06": "-0.21 0.91 -0.36", "quadrupole_coupling_eQVzz/h_MHz": {"HSE06": 1.16, "DD-PBE0": 1.17, "r²SCAN": 0.8, "PBEsol": 0.65}, "η_in_HSE06": 0.9}, {"nucleus": "²⁹Si", "count": 1, "place_Å": "-0.01 -1.70 -5.24", "from_the_nearest_atom_with_the_most_spin_Å": 4.15, "neighbours": "4 O at 1.63 to 1.64 Å", "spin_on_each_atom": {"HSE06": 0.0, "DD-PBE0": 0.0, "r²SCAN": 0.0, "PBEsol": 0.0}, "isotropic_a_MHz": {"HSE06": 0.76, "DD-PBE0": 0.74, "r²SCAN": 0.81, "PBEsol": 0.53}, "axial_b_MHz": {"HSE06": -0.18, "DD-PBE0": -0.18, "r²SCAN": -0.16, "PBEsol": -0.14}, "principal_values_in_HSE06_MHz": [0.97, 0.91, 0.4], "axis_of_b_in_HSE06": "0.00 0.46 0.89"}], "agreement_between_methods": {"about": "Each is against HSE06. The overlap is 1 − Σ|s − s′|/Σ(|s| + |s′|) over all atoms, and is 1 where their spins are the same. The counts and the mean are over the shells above that have a principal value of 5 MHz or more in HSE06, and the mean is of the changes' sizes, in the principal value whose axis lies nearest to that of HSE06's largest. DD-PBE0 has nearly HSE06's share of exact exchange in this host, so their agreement is little test.", "DD-PBE0": {"overlap_of_the_atoms'_spins": 0.99, "shells_with_the_same_sign_of_a": "6 of 6", "same_strongest_shell": true, "mean_change_in_the_largest_principal_value_percent": 2}, "r²SCAN": {"overlap_of_the_atoms'_spins": 0.88, "shells_with_the_same_sign_of_a": "6 of 6", "same_strongest_shell": true, "mean_change_in_the_largest_principal_value_percent": 21}, "PBEsol": {"overlap_of_the_atoms'_spins": 0.73, "shells_with_the_same_sign_of_a": "6 of 6", "same_strongest_shell": true, "mean_change_in_the_largest_principal_value_percent": 36}}, "host_crystal": {"space_group": "I4_1/amd", "primitive_cell_Å": ["3.2906 3.2906 2.9854", "-3.2906 -3.2906 2.9854", "3.2906 -3.2906 -2.9854"], "supercell_matrix": [[3, 1, 1], [-1, 0, 2], [-2, -3, -2]], "nearest_image_Å": 13.7}, "run_times": ["a rough start in PBEsol or PBEsol+U, an HSE06 relaxation, and the couplings in HSE06 and then in the three other methods, in VASP (180 atoms): 14,428 s on 16 vCPUs (AMD EPYC)."]}